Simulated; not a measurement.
{"fragment": "TaCp(CO)4", "formula": "TaC9H5O4", "covered_by": "Al*, 32 in the cell, or 17.2 a nm²", "abbreviations": {"Cp": "cyclopentadienyl, C5H5"}, "face": "Al₃Ta(110)", "about": "Part of a network of reactions for the thermal atomic layer deposition of Al3Ta on itself. The slab was cut from the crystal at rev-vdW-DF2's lattice (a = 3.846, c = 8.550 Å), and is 8.1 Å thick, with its lowest 57% of atoms held and Al outermost. In rev-vdW-DF2 it had the lowest surface energy of 23 endings of 9 low-index faces that aren't polar, each in its smallest cell, at chemical potentials midway between those of the film's equilibria with its two neighbouring solids. In rev-vdW-DF2's tests of this slab with Cl, CO and an adatom, a finer k-mesh than the energies' moved an energy of adsorption by up to 0.01 eV (0.7%), a wider cell (where the site was the same) by 0.01 eV (0.6%), and more held layers by 0.04 eV (2.3%), where the percentages are of those energies' mean size.", "method": "Plane-wave PAW DFT in our DFT code. rev-vdW-DF2 made the structures and vibrations, from starts that learned potentials proposed, and r²SCAN+rVV10, optB88-vdW and RPBE are single points on those structures. optB88-vdW is close kin to rev-vdW-DF2, so their agreement shows little. RPBE has no dispersion, so it binds large fragments too weakly, to the slab and to each other. A star marks what is adsorbed. Energies are electronic, with no zero-point energy unless they say so. PET-MAD ran with D3 dispersion. The slab is Al88Ta24, with its lowest 64 atoms held, in a cell of 1.86 nm² by 30 Å, with a dipole correction. Its k-mesh is 2×2 shifted for structures and 3×3 shifted for energies, which are extrapolated from a Gaussian smearing of 0.2 eV. Each energy had a search for lower electronic states. rev-vdW-DF2's also tested for a magnet, and the other methods have spin only where it found one. In a bond or a structure the slab's atoms are marked (s) and the layer's (l), and z is from the slab's highest atom under the layer alone. Atoms count as bonded within 1.22 times the sum of their covalent radii plus 0.1 Å, and hollows of different stacking aren't told apart. Wavenumbers are with the slab held still, so by the reduced mass the stretch of a bond to one of its atoms is too low, by up to about half where that atom is much the lighter. The layer is held still too, so the stretch of a heavy atom's bond to one of its light atoms can be several times too low. The layer serves as the surface. Its atoms stay near their places in the lowest arrangement found in which all touch the slab, and none of the slab's moves by over about 1.8 Å. Each energy is taken against that layer alone. Whatever the equation names is added to the whole layer. Whether such a layer would form, or last at a process's temperature, isn't tested here.", "the_layer_alone_in_rev-vdW-DF2": {"copies_by_their_bonds": {"Al to 1 Al": 16, "Al to 4 Al and 1 Ta": 8, "Al to 5 Al": 8}, "contacts_of_bonding_length_between_copies": {"Al–Al": 96}}, "known_errors": ["Against 9 binding energies of H, O and small molecules on Ru, Rh and Ir, derived from measurements, the mean absolute error was 0.33 eV (29% of the mean size) in rev-vdW-DF2, 0.49 (43%) in r²SCAN+rVV10, 0.33 (29%) in optB88-vdW and 0.29 (25%) in RPBE. In rev-vdW-DF2, all of them were too strong. RPBE's error is mostly that of NH₃ and two alkanes, which it binds too weakly or not at all. In rev-vdW-DF2, 7 differences between them of over 0.2 eV (0.61 on average) were 25% off, and 100% had the right sign. So rev-vdW-DF2 missed our pass mark (0.2 eV and 25%, with differences under 50% off and 85% right in sign). Trends between faces are barely tested. No measured case had a halogen, a precursor or a large ligand, or was on Mo or a compound.", "In all 26 whole reactions that were checked against tabulated enthalpies (of metal halides, carbonyls and RuO₄), all four methods put the way from the gaseous precursor to the film too far uphill, by a mean 1.6 to 1.9 eV a molecule (47% to 57% of the mean size). Their spread doesn't show this error, and how it's shared among the steps is unknown.", "That check is of clean faces. Among spectators only two values were checked, water's binding among O on Ru and CO's barrier to burning among O on Rh (with 0.44 of a layer, against the measured 0.5), and the mean absolute error was 0.18 eV (20% of the mean size) in rev-vdW-DF2, 0.33 (37%) in r²SCAN+rVV10, 0.18 (21%) in optB88-vdW and 0.27 (30%) in RPBE. These are too few for a pass.", "A lower arrangement may exist. A fragment that is no step's reactant has seldom had such a start.", "Of 161 random states and tops on covered faces, a search twice as long from another seed found one lower by over 0.1 eV for 29 (18%), by 1.12 eV at most, and only a higher one for 25. It found one for 1 of the 2 that had none.", "In 14 random cases with no spin in the narrower cells, VASP's r²SCAN+rVV10 gave the saddles' heights over their two ends within 0.008 eV of this program's on average (1.0% of their mean size), and 0.04 eV at worst."], "search": "The learned potential PET-MAD relaxed 112 starts, and then 96 changes to the lowest. The starts brought the free molecule down onto the layer, and as that could bond its centre to the surface, 72 more were docked. Another learned potential relaxed the lowest again, with more starts. DFT relaxed 4 of the proposed structures.", "reaction": "TaCp(CO)4(g) → TaCp(CO)4*", "its_energy_eV": {"covered": {"rev-vdW-DF2": -0.55, "r²SCAN+rVV10": -0.64, "optB88-vdW": -0.68, "RPBE": 1.33, "range": "2.01 eV, 251% of their mean size (0.13 eV without RPBE)", "signs": "differ, but only by RPBE's"}, "clean": {"rev-vdW-DF2": -0.85, "r²SCAN+rVV10": -0.93, "optB88-vdW": -0.89, "RPBE": 1.12}}, "rise_from_the_clean_face_eV": {"rev-vdW-DF2": 0.31, "r²SCAN+rVV10": 0.29, "optB88-vdW": 0.21, "RPBE": 0.21, "range": "0.10 eV, 39% of their mean size (0.10 eV without RPBE)", "signs": "agree"}, "in_rev-vdW-DF2": {"bonded": "Ta to 2 Al; C to 3 Al; O to 2 Al", "bonded_on_the_clean_face": "Ta to 2 Al and 1 Ta; C to 2 Al and 1 Ta; O to 2 Al", "bonds_to_the_slab_Å": {"Ta1–Al(l)": [3.02, 3.03], "C14–Al(l)": [2.04, 2.19, 2.19], "O15–Al(l)": [1.89, 1.89]}, "own_bonds_Å": {"Ta1–C2": 2.5, "Ta1–C4": 2.41, "C2–C4": 1.42, "Ta1–C6": 2.41, "C4–C6": 1.43, "Ta1–C8": 2.5, "C6–C8": 1.42, "Ta1–C10": 2.54, "C2–C10": 1.42, "C8–C10": 1.42, "Ta1–C12": 2.07, "C12–O13": 1.15, "Ta1–C14": 2.22, "C14–O15": 1.54, "Ta1–C16": 2.13, "C16–O17": 1.16, "Ta1–C18": 2.13, "C18–O19": 1.16}, "bader_charge_e": -2.39, "bader_charges_e": {"Ta1": 1.65, "C2": -0.13, "C4": -0.14, "C6": -0.14, "C8": -0.12, "C10": -0.14, "C12": 0.85, "O13": -1.1, "C14": -1.34, "O15": -1.33, "C16": 0.74, "O17": -1.15, "C18": 0.74, "O19": -1.15}, "work_function_eV": {"the_layer_alone": 4.32, "with_it": 3.84}, "wavenumbers_cm-1": "36 40 47 54 78 80 84 93 96 101 118 124 240 242 272 274 312 333 355 361 365 370 407 421 428 449 480 493 579 587 592 713 807 816 818 826 829 887 908 999 1001 1048 1053 1111 1246 1348 1350 1415 1416 1892 1919 1991 3101 3130 3134 3146 3157", "structure_Å": "Ta1 0.00 0.00 5.20; C2 0.35 2.26 6.20; H3 -0.28 3.10 5.90; C4 0.06 1.31 7.22; H5 -0.80 1.32 7.88; C6 1.16 0.39 7.28; H7 1.28 -0.42 7.99; C8 2.11 0.79 6.30; H9 3.06 0.30 6.08; C10 1.60 1.92 5.62; H11 2.11 2.48 4.82; C12 -1.05 -1.31 6.41; O13 -1.63 -2.03 7.10; C14 -1.09 -1.39 3.85; O15 -2.03 -2.57 4.16; C16 1.33 -1.66 5.11; O17 1.94 -2.65 5.20; C18 -1.92 0.92 5.10; O19 -3.02 1.28 5.20; Al(l) 1.83 0.06 2.79; Al(l) -0.37 1.80 2.79; Al(l) -0.77 -3.37 3.00; Al(l) -3.10 -1.55 3.00; Al(l) -0.66 -0.83 1.93"}, "run_times": ["a search for a fragment's layers with the learned potential PET-MAD (152 atoms): 2,375 s on 16 vCPUs (AMD EPYC).", "anneals by molecular dynamics, and relaxations with a learned potential, and not DFT (144 atoms): 146 s on one shared H100.", "relaxations with a learned potential, and not DFT, 2 runs (144 to 163 atoms): 1 to 29 s each on one shared H100.", "rev-vdW-DF2 relaxation of a slab in our DFT code, 5 runs (144 to 163 atoms): 104 to 1,715 s each on 16 vCPUs (AMD EPYC, Intel Xeon).", "rev-vdW-DF2 single point on a slab in our DFT code, with a search for lower electronic states, 2 runs (144 atoms): 46 to 279 s each on 16 vCPUs (AMD EPYC).", "a search for a fragment's poses with the learned potential PET-MAD (163 atoms): 3,292 s on 16 vCPUs (AMD EPYC).", "a run of our DFT code that needed more memory, 3 runs (144 to 163 atoms): 197 to 311 s each on 16 vCPUs (AMD EPYC, Intel Xeon).", "rev-vdW-DF2 single point on a slab in our DFT code, with a search for lower electronic states, 3 runs (144 to 163 atoms): 188 to 313 s each on 32 vCPUs (AMD EPYC, Intel Xeon).", "r²SCAN+rVV10 single point on a slab in our DFT code, with a search for lower electronic states, 2 runs (144 to 163 atoms): 249 to 555 s each on 16 vCPUs (AMD EPYC, Intel Xeon).", "optB88-vdW single point on a slab in our DFT code, with a search for lower electronic states, 2 runs (144 to 163 atoms): 84 to 145 s each on 16 vCPUs (AMD EPYC).", "RPBE single point on a slab in our DFT code, with a search for lower electronic states, 2 runs (144 to 163 atoms): 64 to 103 s each on 16 vCPUs (AMD EPYC).", "rev-vdW-DF2 force constants of an adsorbate by finite differences in our DFT code, 4 runs (163 atoms): 856 to 1,425 s each on 16 vCPUs (AMD EPYC, Intel Xeon)."]}